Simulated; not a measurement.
{"formula": "LaBi2O4I", "space_group": "P4/mmm", "property": "spin–orbit splittings at the band edges", "method": {"name": "r²SCAN with spin–orbit coupling", "program": "dft", "known_error": "In our tests on 11 semiconductors with no atom heavier than tellurium, r²SCAN's split-off energies were typically 5% under the measured ones (in Carrier and Wei, arXiv:cond-mat/0403409), while its gaps are usually too narrow, and its spin splittings have had only one test against measurement (Sakano et al., arXiv:1205.3005)."}, "notes": ["The bands, and so the gap, were made self-consistent with spin–orbit coupling, with no atom moved.", "The crystal has an inversion, which with time reversal keeps every level twofold, so no band's spins are split.", "The remaining notes are on the crystal's structure and ground state.", "The gap in r²SCAN is typically 20 to 30% too narrow, by our tests.", "With spin–orbit coupling a gap in r²SCAN is usually too narrow, so it needn't be nearer the real one than the gap without."], "values": {"r²SCAN_gap_without_the_coupling_eV": 1.59, "r²SCAN_gap_with_the_coupling_eV": 1.2, "valence_top_at": "R", "conduction_bottom_at": "Γ", "valence_spin_splitting_meV": 0, "valence_spin_splitting_coefficient_α_eV_Å": 0, "conduction_spin_splitting_meV": 0, "conduction_spin_splitting_coefficient_α_eV_Å": 0}, "structure": {"cell": {"a": 4.008, "c": 9.791}, "sites": [["La", "1a", 0, 0, 0], ["Bi", "2h", 0.5, 0.5, 0.2607], ["O", "4i", 0, 0.5, 0.1539], ["I", "1b", 0, 0, 0.5]], "relaxed_in": "r²SCAN", "starting_structure": "a measured one from the Crystallography Open Database"}, "ground_state": {"method": "r²SCAN", "program": "dft", "energy_above_hull_meV_per_atom": 0, "magnetic_order": "none"}, "notes_on_the_results": {"notes": ["Without the coupling, neither edge is a threefold level that lies clear of the other bands, so no split-off energy is given."]}, "run_times": {"this_property": ["r²SCAN+SOC single point with band energies (8 atoms, 64 k-points, with a search for the band edges over many further k-points): 8 s on 16 vCPUs (AMD EPYC)."]}}